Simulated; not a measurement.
{"formula": "Na2PuHfS4", "space_group": "P2/m", "property": "band gap", "method": {"name": "HSE06, without phonons or spin–orbit coupling", "program": "dft", "known_error": "In our tests HSE06 left no gap in two magnets that are measured to have one of about 1 eV or more."}, "notes": ["The calculation keeps the crystal's symmetry, so it could miss a gap that needs orbitals or charges to order, or atoms to pair.", "The remaining notes are on the crystal's structure and ground state.", "A partly filled 5f shell has several states in r²SCAN, and a calculation can end in one that is up to 0.1 eV per atom above the lowest, with another gap and another ranking of the magnetic orders. In our tests, r²SCAN's volumes for metals with moments on plutonium ran from 6% too small to 10% too large.", "The ground state's moments on plutonium are the spins alone, without the orbital moments that spin–orbit coupling brings. The real moments on plutonium, and their order, may be quite different, and in many such metals they vanish.", "DFT can miss strong correlation in the 5f bands of plutonium, so the real states at the Fermi level may be quite different.", "r²SCAN can give a metal moments that are too large, or that the real one lacks, and can choose the wrong order."], "caution": "The crystal's structure or ground state is in some doubt; see the notes after the results.", "structure": {"cell": {"a": 6.793, "b": 3.83, "c": 6.988, "beta": 108.25}, "sites": [["Na", "1a", 0, 0, 0], ["Na", "1e", 0.5, 0.5, 0], ["Pu", "1f", 0, 0.5, 0.5], ["Hf", "1g", 0.5, 0, 0.5], ["S", "2m", 0.2688, 0, 0.7297], ["S", "2n", 0.2783, 0.5, 0.2788]], "relaxed_in": "r²SCAN", "starting_structure": "a calculated one from the Alexandria database"}, "values": {"band_gap_eV": 0.0}, "ground_state": {"method": "r²SCAN", "program": "dft", "energy_above_hull_meV_per_atom": 47, "band_gap_eV": 0.0, "band_gap_with_spin_orbit_eV": 0.0, "magnetic_order": "antiferromagnetic"}, "notes_on_the_results": {"notes": ["The remaining notes are on the crystal's structure and ground state.", "Spin–orbit coupling takes the ground state's density of states at the Fermi level from 0.30 to 0.68 per eV per atom. So large a change may come from a sharp peak, and is then unreliable."]}, "run_times": {"this_property": ["HSE06 single point with band energies, 2 runs (32 atoms, 18 k-points, bands at 10 k-points, spin-polarised): 81 to 94 min each on 32 vCPUs (Intel Xeon).", "PBEsol+U single point, 3 runs (32 atoms, 6 k-points, spin-polarised): 46 to 78 s each on 4 vCPUs (Intel Xeon), summing to 3.0 min.", "PBEsol+U search for the lowest filling of the orbitals (32 atoms, 6 k-points, spin-polarised, light settings): 2.4 min on 4 vCPUs (Intel Xeon).", "Together these used 94 vCPU-hours."]}}